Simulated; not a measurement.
{"formula": "Pd3Ge", "space_group": "Cmcm", "property": "surface energy and work function", "of": {"face": "(0 0 1)", "termination": "Pd, with PdGe at 1.50 Å beneath it as cut"}, "method": {"name": "r²SCAN on a slab", "program": "dft", "known_error": "In our r²SCAN tests, work functions were 0.2 eV too low on average and up to 0.7 (37 faces of 16 crystals), and five elements' mean surface energies within 21% of measurement; compounds' are untested."}, "notes": ["The surface stress is rough: in our test on one face of a metal, it went from 0.8 to 1.9 N/m with the mesh and the thickness.", "The cut breaks 44.5 Pd–Pd (2.89 to 2.96 Å) and 12.7 Pd–Ge (2.55 Å) bonds per nm², for the two new faces together.", "The slab is bare and stoichiometric. A learned potential (PET-OMat) chose its cut and starting positions, from which r²SCAN relaxed it. A reconstruction may have been missed, and no other thickness was tried."], "caution": "The crystal's structure or ground state is in some doubt; see the notes after the results.", "structure": {"cell": {"a": 3.026, "b": 10.401, "c": 7.607}, "sites": [["Pd", "4c", 0, 0.0452, 0.25], ["Pd", "8f", 0, 0.3662, 0.0523], ["Ge", "4c", 0, 0.7386, 0.25]], "relaxed_in": "r²SCAN", "starting_structure": "a calculated one from the Alexandria database", "slab": {"atoms": 16, "thickness_A": 15.2, "surface_cell": {"a": 3.03, "b": 5.42, "gamma": 73.8}}}, "values": {"surface_energy_J_per_m2": 1.41, "work_function_eV": 4.33, "tensile_surface_stress_averaged_over_directions_N_per_m": 0.5, "outer_atoms_move_out_from_slab_middle_A": {"Pd": -0.18}}, "ground_state": {"method": "r²SCAN", "program": "dft", "energy_above_hull_meV_per_atom": 33, "magnetic_order": "none"}, "notes_on_the_results": {"notes": ["The remaining notes are on the crystal's structure and ground state.", "The crystal lies 33 meV per atom above another structure of this formula, one built by analogy with a form of Pd₃Si, in space group Pnma."]}, "run_times": {"this_property": ["The learned potential PET-OMat, first guess at the structure, which DFT may not use (8 atoms): 8 s on 4 vCPUs (AMD EPYC).", "The learned potential PET-OMat, screening and relaxations of candidate slabs, 3 runs (at most 112 atoms): from 27 s (1 face) to 2.4 min (13 faces) on 16 vCPUs, summing to 3.8 min.", "r²SCAN relaxation in a fixed cell, 3 runs (cell with vacuum): from 27 s (24 atoms, 60 k-points, 4 steps) to 80 s (40 atoms, 30 k-points, 4 steps) on 16 vCPUs (Intel Xeon), summing to 2.3 min.", "r²SCAN single point, 6 runs: from 32 s (8 atoms, 1,620 k-points) to 96 s (40 atoms, 64 k-points, cell with vacuum) on 16 vCPUs (Intel Xeon), summing to 5.7 min.", "Together these used 3.2 vCPU-hours.", "These runs were for 3 cuts of its faces together."]}}